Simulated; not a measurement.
{"formula": "MgCO3", "space_group": "R-3c", "property": "the elastic constants, and the bulk, shear and Young's moduli", "method": {"name": "small strains, starting from the crystal as relaxed in PBE", "program": "our DFT code", "run_in": "PBE", "as_run": ["Our DFT code strained the relaxed crystal, in PBE."], "by_quantity": ["bulk modulus: PBE, Hill's mean"], "in_general": "The cell is strained slightly along each independent direction, its atoms are relaxed, and the elastic constants are read from the stresses, in the ground state's own method and magnetic order. The moduli are Hill's means for a dense polycrystal at 0 K. They say how a perfect crystal gives at first, and nothing of when it yields or breaks. Our DFT code, VASP or ABINIT gives the forces and stresses, and our own scripts fit the constants to them. Outside our DFT code they also relax the atoms, and they correct VASP's stress for its cutoff."}, "notes": ["Our DFT code strained the relaxed crystal, in PBE."], "structure": {"cell": {"a": 4.687, "c": 15.226}, "sites": [["Mg", "6b", 0, 0, 0], ["C", "6a", 0, 0, 0.25], ["O", "18e", 0.276, 0, 0.25]], "relaxed_in": "PBE", "starting_structure": "a measured one from the Crystallography Open Database"}, "values": {"bulk_modulus_in_GPa": 103, "shear_modulus_in_GPa": 62, "Young's_modulus_in_GPa": 154}, "notes_on_the_results": {"notes": ["Elastic constants in GPa (atoms relaxed under strains of about 1%, x along a and y in the plane of a and b): C₁₁ = 235, C₁₂ = 70.3, C₁₃ = 51.9, C₃₃ = 141, C₄₄ = 48.8, C₁₄ = 15.2.", "A polycrystal, by Hill's mean: bulk modulus 103 GPa, shear modulus 61.6 GPa, Young's modulus 154 GPa, Poisson's ratio 0.25."]}, "run_times": {"this_calculation": ["Our DFT code, PBE relaxation in a fixed cell for the elastic constants, 4 runs (10 atoms, 200 k-points): from 17 s to 42 s (both of those: 5 steps) on 4 vCPUs (Intel Xeon), summing to 1.9 min."]}}